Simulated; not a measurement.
{"formula": "K3AgNi2F9", "space_group": "C2/m", "property": "relaxed structure and formation energy", "method": {"name": "r²SCAN+U (U = 2.4 eV on Ni)", "program": "dft", "known_error": "On oxides and halides with a U in our tests, it missed measured formation enthalpies by 0.03 eV per atom and volumes by 1% on average. Its competing phases and elements may have used any of our builds. Put on one zero, their energies agreed within 0.13 meV per atom in nine of ten, but about one magnetic run in fifty ended in another state."}, "notes": ["A learned potential took the relaxation's first steps, and DFT finished it. No distortion of lower symmetry was looked for, except any that an order of spins or orbitals brings, so the crystal may be unstable against one.", "The hull is built from a list of measured and predicted phases of these elements, in the same method. Most of those were relaxed by a learned potential and then loosely by DFT, which in a few left the potential's cell as it was.", "The energies of the metals with a U, and of O₂, F₂ and Cl₂, each have a shift that is fitted to measured formation enthalpies.", "In our tests on fluorides of Cr and Co, the method favoured the metal's higher valence by about 0.2 eV per metal atom, which bears on the energy above the hull.", "A label such as K1 counts that element's sites, in the structure's order.", "The formation energy is relative to bcc K, fcc Ag, Ni's fitted energy and F₂'s fitted energy.", "Our list of phases has no other structure of this formula, so none was compared.", "Its gap is called direct or indirect in the zone of the magnetic cell, which is twice as large as the crystal's primitive cell and folds its bands.", "r²SCAN+U can choose the wrong magnetic order, or give one to a crystal that really has none."], "caution": "Some of these results are doubtful; see the notes after them.", "structure": {"cell": {"a": 10.157, "b": 5.735, "c": 7.197, "beta": 92.58}, "sites": [["K", "2a", 0, 0, 0], ["K", "4i", 0.3283, 0, 0.672], ["Ag", "2c", 0, 0, 0.5], ["Ni", "4i", 0.3382, 0, 0.1554], ["F", "2b", 0, 0.5, 0], ["F", "4e", 0.25, 0.25, 0], ["F", "4i", 0.1931, 0, 0.3229], ["F", "8j", 0.0732, 0.2575, 0.6872]], "relaxed_in": "r²SCAN+U (U = 2.4 eV on Ni)", "before_relaxation": {"source": "a calculated one from the Alexandria database", "space_group": "P-3m1", "cell": {"a": 5.89, "c": 7.266}, "sites": [["K", "1a", 0, 0, 0], ["K", "2d", "1/3", "2/3", 0.3333], ["Ag", "1b", 0, 0, 0.5], ["Ni", "2d", "1/3", "2/3", 0.8447], ["F", "3e", 0.5, 0, 0], ["F", "6i", 0.176, 0.824, 0.6826]]}}, "values": {"formation_energy_eV_per_atom": -2.454, "energy_above_hull_meV_per_atom": 15, "band_gap_eV": 0.64, "gap_is_direct": false, "least_direct_gap_eV": 0.71, "density_g_per_cm3": 4.07, "volume_Å3_per_atom": 13.96, "magnetic_order": "antiferromagnetic", "kind_of_order_is_decided_in_this_method": true, "net_moment_μB_per_formula_unit": 0.0, "dimensions_of_bonding": 3, "is_polar": false, "nearest_neighbours_Å": {"Ni–F": 1.95, "Ag–F": 2.11, "K–F": 2.81}, "neighbours": {"K1": "12 F at 2.82 to 2.97 Å [KF₁₂ cuboctahedron]", "K2": "12 F at 2.81 to 3.14 Å [KF₁₂ cuboctahedron]", "Ag": "6 F (4 at 2.11 and 2 at 2.39 Å) [AgF₆ octahedron, uneven bonds, angles 86 to 94°]", "Ni": "6 F at 1.95 to 2.03 Å [NiF₆ octahedron]", "F1 and F2": "2 Ni at 2.00 to 2.03 Å (180° apart) and 4 K at 2.87 to 2.92 Å", "F3": "1 Ni at 1.95 Å, 1 Ag at 2.39 Å (Ni–F–Ag 174°) and 4 K (1 at 2.81, 2 at 2.88 and 1 at 2.97 Å)", "F4": "1 Ni at 1.98 Å, 1 Ag at 2.11 Å (Ni–F–Ag 173°) and 4 K at 2.82 to 3.14 Å"}, "shortest_distances_of_other_pairs_Å": {"K–Ni": 3.48, "K–Ag": 3.5}, "lowest_mixture_of_other_formulas": [{"formula": "KNiF3", "space_group": "Pm-3m", "share_of_atoms": 0.667, "formation_energy_eV_per_atom": -2.675, "structure_is_from": "the Materials Project"}, {"formula": "KAgF3", "space_group": "Pnma", "share_of_atoms": 0.333, "formation_energy_eV_per_atom": -2.057, "structure_is_from": "the Materials Project"}], "energy_above_that_mixture_meV_per_atom": 15}, "notes_on_the_results": {"notes": ["The crystal's relaxation began in space group P-3m1 with 15 atoms in the primitive cell, and didn't keep that symmetry.", "Through its 6 F, Ag shares corners with 6 Ni. Through its 6 F, Ni shares corners with 3 Ag and 3 Ni (Ni–F–Ni 180°). That count leaves out K.", "Against the structure on which the magnetic orders were first compared, the lowest one's relaxation strains the crystal by up to 3.0% and shifts atoms by up to 0.18 Å.", "Occupations of the d shells' natural orbitals, out of 1 for each spin, with U = 2.4 eV on Ni: Ni, majority 1.00 × 3, 0.98 × 2 and minority 1.00 × 3, 0.12, 0.11.", "The crystal has moments on Ag, which has no U, and in our tests on such compounds the gap in r²SCAN+U was typically a third of HSE06's."]}, "run_times": {"relaxation_and_ground_state": ["The learned potential PET-OMat, first guess at the structure, which DFT may not use (15 atoms): 9 s on 4 vCPUs (AMD EPYC).", "r²SCAN+U single point (15 atoms, 4×4×4 k-mesh, spin-polarised): 59 s on 4 vCPUs (Intel Xeon).", "r²SCAN+U single point, 3 runs (30 atoms, 72 k-points, spin-polarised, light settings): 21 to 36 s each on 16 vCPUs (Intel Xeon), summing to 86 s.", "r²SCAN+U search for the lowest filling of the orbitals (15 atoms, 18 k-points, spin-polarised, light settings): 30 s on 4 vCPUs (Intel Xeon).", "r²SCAN+U single point, 5 runs (15 atoms): from 14 s (144 k-points, light settings) to 37 s (4×4×4 k-mesh, spin-polarised) on 4 vCPUs (Intel Xeon), summing to 2.2 min.", "r²SCAN+U single point, 11 runs (spin-polarised): from 20 s (30 atoms, 72 k-points, light settings) to 2.8 min (30 atoms, 288 k-points) on 16 vCPUs (Intel Xeon), summing to 11 min.", "r²SCAN+U relaxation, 5 runs (spin-polarised): from 15 s (15 atoms, 243 k-points, 4 steps) to 2.6 min (30 atoms, 108 k-points, 13 steps) on 16 vCPUs (Intel Xeon), summing to 5.8 min.", "r²SCAN+U single point with band energies, 3 runs (30 atoms, 288 k-points, spin-polarised): from 1.8 min (bands at 118 k-points) to 3.2 min (bands at 10 k-points) on 16 vCPUs, summing to 7.8 min.", "Together these used 7.2 vCPU-hours."]}}